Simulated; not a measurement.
{"formula": "NpCo2Si2", "space_group": "I4/mmm", "property": "Bader charges", "method": {"name": "r²SCAN, with Bader's analysis of the density", "program": "our DFT code", "known_error": "In our tests on over 100 crystals, our DFT code's and VASP's mean charges of an element differed by 0.01 e in the median, and by about 0.3 e at most, in perchlorates, where our DFT code's match a calculation with all the electrons."}, "notes": ["A Bader charge is not an oxidation state: in a salt it's usually smaller, and in an alloy it also counts how the atoms share the space.", "Our own script averages the atoms' charges, and gives any maximum of the density on a bond between two like atoms of a non-metal or metalloid to those atoms.", "Electrons between the atoms, as in an electride, count as an atom's unless the density has a maximum there.", "The values leave out spin–orbit coupling.", "The remaining notes are on the crystal's structure and ground state.", "A partly filled 5f shell has several states in r²SCAN, and a calculation can end in one that is up to 0.1 eV per atom above the lowest, with another gap and another ranking of the magnetic orders. In our tests, r²SCAN's volumes for metals with moments on uranium, plutonium or americium ran from 6% too small to 15% too large.", "The ground state's moments on neptunium are the spins alone, without the orbital moments that spin–orbit coupling brings. The real moments on neptunium, and their order, may be quite different, and in many such metals they vanish.", "DFT can miss strong correlation in the 5f bands of neptunium, so the real states at the Fermi level may be quite different.", "r²SCAN can give a metal moments that are too large, or that the real one lacks, and can choose the wrong order."], "structure": {"cell": {"a": 3.863, "c": 9.874}, "sites": [["Np", "2a", 0, 0, 0], ["Co", "4d", 0, 0.5, 0.25], ["Si", "4e", 0, 0, 0.3701]], "relaxed_in": "r²SCAN", "starting_structure": "a calculated one from the Materials Project"}, "values": {"mean_charges_e": {"Np": 1.46, "Co": -0.56, "Si": -0.17}, "mean_basin_volumes_Å3": {"Np": 19.1, "Co": 13.1, "Si": 14.2}}, "ground_state": {"method": "r²SCAN", "program": "our DFT code", "energy_above_hull_meV_per_atom": 0, "magnetic_order": "antiferromagnetic"}, "notes_on_the_results": {"notes": ["The remaining notes are on the crystal's structure and ground state.", "Spin–orbit coupling takes the ground state's density of states at the Fermi level from 0.51 to 0.62 per eV per atom."]}, "run_times": {"this_property": ["Our DFT code, r²SCAN single point with Bader charges (10 atoms, 640 k-points, spin-polarised): 33 s on 16 vCPUs (AMD EPYC)."]}}